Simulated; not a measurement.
{"formula": "Ba3MgIr2O9", "space_group": "P6_3/mmc", "property": "phonon spectrum", "method": {"name": "harmonic phonons by finite displacements in r²SCAN", "program": "The DFT code for the forces and phonopy 4.13 for the interpolation, with our own scripts for the force constants and sums", "known_error": "In our tests on crystals that r²SCAN makes magnetic metals, the highest optical frequency at Γ, without any longitudinal shift, was typically 4% from the measured one and at worst 19% (12 crystals), but it gave a stable ferromagnet (hcp Co) a large imaginary mode in two programs."}, "notes": ["The force constants are from frozen waves at 6 distinct wavevectors, on a superlattice that is at least 11 Å across.", "The k-mesh stands for a supercell 37 Å across, and not the 48 or more that we aim at in a metal, to keep within our limits on one calculation's memory and time. The softest waves were calculated again with more k-points.", "Its magnetic state has less symmetry than its space group, as has any distortion that comes with it, which can split modes, and where it makes two kinds of one named point, the softer is listed.", "The electrons are smeared by 0.15 eV, which weakens any anomaly that comes from the Fermi surface.", "The sums over the modes are given whether or not the crystal survives to each temperature, and leave out anharmonicity, thermal expansion, the electrons' part and the spins' part.", "The k-points can move a metal's low modes far: in our tests a denser mesh raised one by half in one metal, and made a large imaginary one real in another.", "The spectrum is that of this magnetic state, and weak moments that the real metal lacks could hide an instability.", "An instability that the Fermi surface causes between the calculated wavevectors could be missed, as could a weak one to a uniform strain.", "The Debye temperature is that of a Debye spectrum with the same mean frequency, and can lie far from the usual one, which rests on the sound waves.", "The dispersion's lines are in the reciprocal axes of the conventional cell, and run from Γ up to the wave that doubles the primitive cell. A point with * is interpolated, which is least sure for the lowest branches, and can make a real mode imaginary. The moments make some equivalent directions unlike. Each line is only one of those, and its indices don't say which.", "The values leave out spin–orbit coupling.", "The remaining notes are on the crystal's structure and ground state.", "Without a U, r²SCAN can turn an insulating oxide or halide with moments into a metal.", "The magnetic orders were compared without spin–orbit coupling, which is strong on Ir, and can change which is lowest.", "r²SCAN can give a metal moments that are too large, or that the real one lacks, and can choose the wrong order."], "caution": "Some of these results are doubtful; see the notes after them.", "structure": {"cell": {"a": 5.759, "c": 14.18}, "sites": [["Ba", "2b", 0, 0, 0.25], ["Ba", "4f", "1/3", "2/3", 0.0849], ["Mg", "2a", 0, 0, 0], ["Ir", "4f", "1/3", "2/3", 0.6602], ["O", "6h", 0.5099, 0.0198, 0.25], ["O", "12k", 0.1728, 0.3456, 0.5832]], "relaxed_in": "r²SCAN", "starting_structure": "a calculated one from the Materials Project"}, "values": {"has_imaginary_modes": false, "highest_frequency_cm-1": 745, "optical_frequencies_at_gamma_cm-1": [57, 58, 59, 59, 84, 88, 88, 89, 94, 102, 102, 104, 104, 107, 114, 114, 120, 120, 121, 121, 122, 125, 125, 125, 126, 134, 169, 177, 183, 184, 191, 211, 211, 213, 244, 245, 245, 258, 259, 293, 294, 294, 296, 298, 299, 300, 303, 304, 307, 310, 310, 327, 327, 331, 332, 334, 335, 347, 347, 349, 350, 368, 375, 413, 422, 423, 427, 439, 442, 552, 556, 561, 563, 570, 572, 573, 578, 591, 596, 606, 609, 612, 612, 618, 649, 739, 745], "frequencies_at_zone_boundary_cm-1": {"A": [29, 29, 29, 29, 61, 61, 79, 79, 79, 79, 87, 87, 102, 102, 110, 110, 110, 110, 117, 117, 120, 120, 121, 121, 124, 124, 124, 124, 149, 149, 186, 186, 195, 195, 196, 196, 232, 232, 253, 253, 254, 254, 296, 296, 298, 298, 301, 301, 301, 301, 302, 302, 307, 307, 328, 328, 331, 331, 332, 332, 347, 347, 348, 348, 371, 371, 420, 420, 422, 422, 440, 440, 558, 558, 559, 559, 570, 570, 574, 574, 600, 600, 603, 603, 609, 609, 636, 636, 742, 742], "M": [66, 74, 76, 79, 83, 85, 86, 86, 86, 87, 94, 94, 96, 98, 99, 102, 108, 112, 115, 119, 120, 122, 124, 125, 128, 129, 142, 153, 174, 177, 183, 185, 213, 228, 230, 232, 237, 244, 261, 266, 280, 282, 283, 285, 287, 288, 289, 297, 300, 301, 306, 313, 314, 315, 316, 324, 326, 329, 336, 345, 357, 360, 366, 372, 374, 374, 406, 428, 431, 435, 439, 444, 521, 542, 555, 562, 567, 571, 572, 589, 589, 602, 603, 614, 617, 624, 624, 643, 707, 719], "L": [72, 72, 77, 77, 81, 81, 87, 87, 89, 89, 96, 96, 96, 96, 98, 98, 106, 106, 121, 121, 122, 122, 126, 126, 128, 128, 146, 146, 180, 180, 182, 182, 211, 211, 234, 234, 248, 248, 268, 268, 274, 274, 281, 281, 290, 290, 296, 296, 304, 304, 309, 309, 310, 310, 320, 320, 327, 327, 340, 340, 355, 355, 370, 370, 376, 376, 419, 419, 433, 433, 441, 441, 537, 537, 553, 553, 571, 571, 575, 575, 601, 601, 609, 609, 614, 614, 637, 637, 714, 714]}, "dispersion_cm-1": {"(ζ, 0, 0)": {"ζ = 0": [0, 0, 0, 57, 58, 59, 59, 84, 88, 88, 89, 94, 102, 102, 104, 104, 107, 114, 114, 120, 120, 121, 121, 122, 125, 125, 125, 126, 134, 169, 177, 183, 184, 191, 211, 211, 213, 244, 245, 245, 258, 259, 293, 294, 294, 296, 298, 299, 300, 303, 304, 307, 310, 310, 327, 327, 331, 332, 334, 335, 347, 347, 349, 350, 368, 375, 413, 422, 423, 427, 439, 442, 552, 556, 561, 563, 570, 572, 573, 578, 591, 597, 606, 609, 612, 612, 618, 649, 739, 745], "ζ = 1/4*": [37, 44, 68, 71, 73, 76, 77, 83, 88, 92, 96, 99, 99, 102, 103, 104, 106, 107, 108, 120, 120, 123, 125, 126, 126, 128, 130, 132, 159, 172, 182, 188, 203, 205, 214, 229, 236, 237, 239, 259, 266, 271, 288, 289, 293, 294, 298, 300, 302, 302, 304, 311, 315, 317, 318, 319, 327, 328, 340, 343, 347, 351, 358, 365, 367, 377, 416, 424, 425, 431, 437, 442, 538, 542, 555, 566, 569, 571, 575, 578, 598, 603, 606, 609, 610, 610, 632, 642, 724, 734], "ζ = 1/2": [66, 74, 76, 79, 83, 86, 86, 86, 87, 87, 93, 94, 97, 99, 99, 103, 108, 112, 115, 120, 120, 122, 124, 125, 129, 129, 141, 152, 173, 183, 186, 187, 212, 227, 230, 233, 237, 244, 261, 266, 278, 282, 284, 285, 287, 290, 294, 298, 299, 299, 309, 312, 314, 316, 317, 324, 327, 330, 334, 342, 355, 360, 362, 372, 374, 376, 413, 423, 428, 435, 439, 446, 525, 537, 548, 561, 569, 569, 577, 590, 596, 599, 602, 609, 618, 624, 624, 646, 709, 721]}, "(ζ, ζ, 0)": {"ζ = 0": [0, 0, 0, 57, 58, 59, 59, 84, 88, 88, 89, 94, 102, 102, 104, 104, 107, 114, 114, 120, 120, 121, 121, 122, 125, 125, 125, 126, 134, 169, 177, 183, 184, 191, 211, 211, 213, 244, 245, 245, 258, 259, 293, 294, 294, 296, 298, 299, 300, 303, 304, 307, 310, 310, 327, 327, 331, 332, 334, 335, 347, 347, 349, 350, 368, 375, 413, 422, 423, 427, 439, 442, 552, 556, 561, 563, 570, 572, 573, 578, 591, 597, 606, 609, 612, 612, 618, 649, 739, 745], "ζ = 1/3*": [74, 75, 78, 83, 84, 84, 85, 86, 88, 89, 94, 94, 95, 97, 97, 99, 113, 114, 115, 115, 116, 129, 130, 132, 133, 140, 140, 145, 181, 183, 189, 190, 220, 228, 229, 231, 242, 243, 255, 268, 268, 285, 287, 287, 293, 293, 294, 297, 300, 301, 304, 310, 316, 316, 322, 329, 331, 331, 335, 336, 355, 356, 365, 368, 372, 373, 417, 424, 430, 432, 442, 444, 528, 532, 554, 554, 571, 572, 582, 582, 585, 611, 611, 614, 614, 615, 633, 634, 706, 716], "ζ = 1/2": [66, 74, 76, 79, 83, 86, 86, 86, 87, 87, 93, 94, 97, 99, 99, 103, 108, 112, 115, 120, 120, 122, 124, 125, 129, 129, 141, 152, 173, 183, 186, 187, 212, 227, 230, 233, 237, 244, 261, 266, 278, 282, 284, 285, 287, 290, 294, 298, 299, 299, 309, 312, 314, 316, 317, 324, 327, 330, 334, 342, 355, 360, 362, 372, 374, 376, 413, 423, 428, 435, 439, 446, 525, 537, 548, 561, 569, 569, 577, 590, 596, 599, 602, 609, 618, 624, 624, 646, 709, 721]}, "(0, 0, ζ)": {"ζ = 0": [0, 0, 0, 57, 58, 59, 59, 84, 88, 88, 89, 94, 102, 102, 104, 104, 107, 114, 114, 120, 120, 121, 121, 122, 125, 125, 125, 126, 134, 169, 177, 183, 184, 191, 211, 211, 213, 244, 245, 245, 258, 259, 293, 294, 294, 296, 298, 299, 300, 303, 304, 307, 310, 310, 327, 327, 331, 332, 334, 335, 347, 347, 349, 350, 368, 375, 413, 422, 423, 427, 439, 442, 552, 556, 561, 563, 570, 572, 573, 578, 591, 597, 606, 609, 612, 612, 618, 649, 739, 745], "ζ = 1/4*": [14, 14, 32, 44, 44, 70, 70, 82, 85, 86, 88, 89, 101, 102, 106, 106, 111, 113, 113, 120, 120, 121, 122, 122, 123, 123, 125, 125, 138, 162, 181, 186, 187, 190, 206, 206, 220, 241, 248, 248, 257, 258, 295, 296, 296, 296, 298, 299, 299, 303, 304, 305, 307, 309, 327, 329, 330, 331, 334, 334, 347, 347, 348, 349, 369, 374, 415, 422, 423, 425, 439, 441, 554, 557, 560, 562, 570, 572, 573, 576, 595, 597, 604, 609, 609, 610, 625, 646, 740, 744], "ζ = 1/2": [29, 29, 29, 29, 61, 61, 79, 79, 79, 79, 87, 87, 102, 102, 110, 110, 110, 110, 117, 117, 120, 120, 121, 121, 124, 124, 124, 124, 149, 149, 186, 186, 195, 195, 196, 196, 232, 232, 253, 253, 254, 254, 296, 296, 298, 298, 301, 301, 301, 301, 302, 302, 307, 307, 328, 328, 331, 331, 332, 332, 347, 347, 348, 348, 371, 371, 420, 420, 422, 422, 440, 440, 558, 558, 559, 559, 570, 570, 574, 574, 600, 600, 603, 603, 609, 609, 636, 636, 742, 742]}}, "density_of_states": {"bin_width_cm-1": 40, "percent_of_modes": [0, 5, 17, 9, 5, 5, 6, 14, 8, 4, 5, 1, 0, 4, 6, 8, 0, 1, 1]}, "mean_frequency_cm-1": 301, "mean_frequency_by_element_cm-1": {"Ba": 99, "Mg": 289, "Ir": 194, "O": 394}, "debye_temperature_of_the_mean_frequency_K": 578, "widest_gap_cm-1": 75, "branch_groups": [{"branches": 66, "range_cm-1": [0, 377], "kinetic_energy_percent": {"O": 47, "Ba": 27, "Ir": 16}}, {"branches": 6, "range_cm-1": [406, 446], "kinetic_energy_percent": {"O": 96}}, {"branches": 16, "range_cm-1": [521, 649], "kinetic_energy_percent": {"O": 94}}, {"branches": 2, "range_cm-1": [706, 745], "kinetic_energy_percent": {"O": 96}}], "zero_point_energy_meV_per_atom": 56.1, "vibrational_free_energy_meV_per_atom": {"50 K": 56, "100 K": 53, "200 K": 41, "298 K": 21, "600 K": -80, "1000 K": -270}, "vibrational_entropy_J_per_K_mol_atoms": {"50 K": 2.1, "100 K": 7.0, "200 K": 16.2, "298 K": 23.7, "600 K": 39.3, "1000 K": 51.5}, "isochoric_heat_capacity_J_per_K_mol_atoms": {"50 K": 4.4, "100 K": 9.9, "200 K": 16.9, "298 K": 20.3, "600 K": 23.6, "1000 K": 24.4}, "isochoric_specific_heat_at_298_K_J_per_g_K": 0.316, "mean_on_site_force_constant_N_per_m": {"Ba": 88, "Mg": 123, "Ir": 675, "O": 171}, "rms_displacement_along_one_axis_at_298_K_Å": {"Ba": 0.082, "Mg": 0.075, "Ir": 0.058, "O": 0.087}, "rms_displacement_along_one_axis_at_0_K_Å": {"Ba": 0.036, "Mg": 0.05, "Ir": 0.026, "O": 0.058}, "rms_displacement_by_axis_at_298_K_Å": {"Ba": {"c": 0.086, "perpendicular to c": 0.08}, "Mg": {"c": 0.075, "perpendicular to c": 0.075}, "Ir": {"c": 0.058, "perpendicular to c": 0.058}, "O": {"c": 0.087, "perpendicular to c": 0.087}}}, "ground_state": {"method": "r²SCAN", "program": "dft", "energy_above_hull_meV_per_atom": 6, "magnetic_order": "antiferromagnetic"}, "notes_on_the_results": {"notes": ["The zone's boundary is listed only where a wave doubles the cell. The softest mode there has 44% of its kinetic energy on Ba, 38% on Ir and 16% on O, and moves the atoms mostly perpendicular to c.", "It's calculated as a metal, without LO–TO splitting, so if the real crystal has a gap, the top of each band of modes may be too low.", "The forces are those of its calculated antiferromagnetic order at 0 K.", "The remaining notes are on the crystal's structure and ground state.", "Spin–orbit coupling takes the ground state's density of states at the Fermi level from 0.18 to 0.54 per eV per atom. So large a change may come from a sharp peak, and is then unreliable.", "By the formula's charges, its Ir has four 5d electrons, and in an octahedron spin–orbit coupling usually leaves such an ion with no moment (J = 0). So the real crystal may well have no moments on Ir, and no order of them. In our tests K₂OsBr₆ and Ba₂YIrO₆ kept their moments even with the coupling, though both are really non-magnetic (Warzanowski et al., doi:10.1103/PhysRevB.108.125120, 2023; and Hammerath et al., arXiv:1707.06027, 2017).", "Spin–orbit coupling takes the ground state's largest spin moment from 0.34 to 0.23 μB."]}, "run_times": {"this_property": ["r²SCAN single point, 124 runs (spin-polarised): from 76 s (60 atoms, 64 k-points) to 11 min (120 atoms, 32 k-points) on 16 vCPUs, summing to 9.5 h.", "r²SCAN single point, 14 runs (120 atoms, 60 k-points, spin-polarised): 4.3 to 6.4 min each on 32 vCPUs (AMD EPYC), summing to 72 min.", "phonopy, phonon spectrum and thermal properties from given force constants (30 atoms): 2 s on 4 vCPUs (AMD EPYC).", "phonopy, phonon density of states from given force constants (30 atoms): 1 s on 4 vCPUs (AMD EPYC).", "phonopy, phonon dispersion from given force constants (30 atoms): 1 s on 4 vCPUs (AMD EPYC).", "Together these used 190 vCPU-hours."]}}